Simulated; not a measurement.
{"formula": "La2PtGe2", "space_group": "C2/m", "property": "plasma frequency and Fermi velocity", "method": {"name": "r²SCAN", "program": "The DFT code and BoltzTraP2 26.3.1", "known_error": "In our tests on 28 metals, its plasma frequencies missed the measured ones by 13% in the median and were mostly too high, most of all in the magnets Fe and FeSn, at 1.7 and 2.6 times the measured."}, "notes": ["BoltzTraP2 interpolated the bands from 5514 irreducible k-points. The sums over the Fermi surface are at 300 K, without spin–orbit coupling. The plasma frequency is Drude's, unscreened. All electrons are taken to have one mean free path λ, which isn't calculated. Correlations that make electrons heavier are left out."], "values": {"plasma_frequency_eV": 1.89, "rms_fermi_velocity_1e5_m_per_s": 3.08, "resistivity_times_mean_free_path_1e-16_ohm_m2": 47.7, "lowest_plasma_frequency_eV": 1.19, "highest_plasma_frequency_eV": 2.28, "resistivity_times_mean_free_path_along_best_axis_1e-16_ohm_m2": 36.2, "resistivity_times_mean_free_path_along_worst_axis_1e-16_ohm_m2": 102}, "structure": {"cell": {"a": 11.245, "b": 4.415, "c": 11.267, "beta": 118.02}, "sites": [["La", "4i", 0.0971, 0, 0.3936], ["La", "4i", 0.2918, 0, 0.8576], ["Pt", "4i", 0.4475, 0, 0.1918], ["Ge", "4i", 0.0487, 0, 0.9202], ["Ge", "4i", 0.3853, 0, 0.3881]], "relaxed_in": "r²SCAN", "starting_structure": "a calculated one from the Alexandria database"}, "ground_state": {"method": "r²SCAN", "program": "dft", "energy_above_hull_meV_per_atom": 6, "magnetic_order": "none"}, "notes_on_the_results": {"notes": ["The plasma frequency is 2.28 eV along b, 2.03 at 5° from c and 1.19 at 5° from the normal to the bc plane, with a root mean square of 1.89. On their own k-mesh, these sums have 0.36 states per eV and atom at the Fermi level.", "The resistivity times λ is 36.2 × 10⁻¹⁶ Ω m² along b, 39.2 at 6° from c and 102 at 6° from the normal to the bc plane, with a harmonic mean of 47.7."]}, "run_times": {"this_property": ["r²SCAN single point with band energies, 13 runs (10 atoms, 240 k-points): from 17 s (bands at 320 k-points) to 73 s (bands at 1,379 k-points) on 16 vCPUs (AMD EPYC), summing to 8.9 min.", "BoltzTraP2, band interpolation and Boltzmann transport, 4 runs (10 atoms, 6 bands): from 2 s (112 irreducible k-points) to 23 s (1,876 irreducible k-points) on 4 vCPUs (AMD EPYC), summing to 31 s.", "BoltzTraP2, band interpolation and Boltzmann transport (10 atoms, 6 bands, 5,514 irreducible k-points): 1.8 min on 32 vCPUs (AMD EPYC).", "Together these used 3.4 vCPU-hours."]}}